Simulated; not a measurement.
{"formula": "RbAg2F4", "space_group": "C2/c", "property": "band gap", "method": {"name": "HSE06, without phonons or spin–orbit coupling", "program": "dft", "known_error": "We have no test on such magnets, and in our tests on 44 magnetic insulators of 3d metals HSE06 missed the measured gap by 0.7 eV on average."}, "notes": ["Whether the gap is direct is judged in the zone of the magnetic cell, which is twice as large as the crystal's primitive cell and folds its bands.", "The remaining notes are on the crystal's structure and ground state.", "r²SCAN can choose the wrong magnetic order, or give one to a crystal that really has none."], "caution": "The crystal's structure or ground state is in some doubt; see the notes after the results.", "values": {"band_gap_eV": 1.75, "gap_type": "indirect, but nearly direct", "least_direct_gap_eV": 1.77, "sizes_of_the_largest_moments_within_atomic_spheres_μB": {"Ag": 0.57, "F": 0.1}}, "structure": {"cell": {"a": 8.715, "b": 11.734, "c": 6.057, "beta": 128.9}, "sites": [["Rb", "4e", 0, 0.38, 0.25], ["Ag", "4a", 0, 0, 0], ["Ag", "4c", 0.25, 0.25, 0], ["F", "8f", 0.1134, 0.1836, 0.5942], ["F", "8f", 0.2126, 0.4176, 0.8501]], "relaxed_in": "r²SCAN", "starting_structure": "a calculated one from the Alexandria database"}, "ground_state": {"method": "r²SCAN", "program": "dft", "energy_above_hull_meV_per_atom": 45, "band_gap_eV": 0.51, "magnetic_order": "antiferromagnetic", "kind_of_order_is_decided_in_this_method": false}, "notes_on_the_results": {"notes": ["The remaining notes are on the crystal's structure and ground state.", "The crystal's relaxation began in space group I4_1/a with 14 atoms in the primitive cell, and didn't keep that symmetry.", "Against the structure on which the magnetic orders were first compared, the lowest one's relaxation strains the crystal by up to 8.0% and shifts atoms by up to 0.13 Å."]}, "run_times": {"this_property": ["HSE06 single point with band energies (28 atoms, 18 k-points, bands at 6 k-points, spin-polarised): 3.4 min on 16 vCPUs (Intel Xeon)."]}}